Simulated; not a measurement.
{"formula": "VMo", "space_group": "Imma", "property": "orbital make-up of the electronic states", "method": {"name": "r²SCAN, with Löwdin's projections of the states", "program": "our DFT code", "known_error": "In our tests on 61 crystals, our DFT code and VASP agreed within 0.05 eV on a centre and 1 point on a share nine times in ten, but another choice of orbitals often changes a share by 10 to 60% of itself, and typically moves a centre by 0.1 eV, or by 0.3 for an early metal's d and 0.7 for a metal's p."}, "notes": ["Our DFT code projects the states on free atoms' orbitals, made orthogonal by Löwdin's method, and our own script averages over energy, so counts and shares are approximate.", "A shell's centre is the mean energy of the middle 80% of its filled states, over all its element's atoms, and its marks are the means around their 10% and 90% points. Its count includes its share of the bonds, so a formally empty shell has one too.", "Energies are from the Fermi level, and states are counted down to −17 eV. A shell may have gaps between its marks, so its centre is a mean and needn't be a level. Weight in a distant band can pull a mark far out, and the centre too.", "Densities of states are of both spins, and are converged to about 5%, except beside narrow peaks and in dips. Those at the Fermi level are averaged over about 0.1 eV, so beside a steep edge they take in its tail.", "The rest of the states lies in shells that aren't named, such as most elements' outer s, or in no orbital, as between the atoms. Most metals' empty p shells aren't projected on, so their neighbours' counts and shares take in part of that weight."], "structure": {"cell": {"a": 3.066, "b": 4.261, "c": 8.789}, "sites": [["V", "4e", 0, 0.25, 0.1227], ["Mo", "4e", 0, 0.25, 0.6262]], "relaxed_in": "r²SCAN", "starting_structure": "a calculated one from the Alexandria database"}, "values": {"filled_shells": {"V 3d": {"electrons_per_atom": 3.9, "centre_eV": -1.61, "lower_mark_eV": -3.5, "upper_mark_eV": -0.4}, "Mo 4d": {"electrons_per_atom": 5.4, "centre_eV": -2.29, "lower_mark_eV": -3.9, "upper_mark_eV": -0.7}}, "states_at_the_fermi_level_per_eV_per_atom": 0.67, "mean_states_per_eV_per_atom_in_ranges_from_the_fermi_level": {"−1.5 to 0 eV": 1.31, "−0.3 to 0 eV": 0.86, "0 to 0.3 eV": 0.58, "0 to 1.5 eV": 0.65}, "shares_at_the_fermi_level_percent": {"V 3d": 58, "Mo 4d": 25, "the rest": 18}, "states_at_the_fermi_level_per_eV_per_atom_of_its_element": {"V 3d": 0.78, "Mo 4d": 0.33}}, "ground_state": {"method": "r²SCAN", "program": "our DFT code", "energy_above_hull_meV_per_atom": 0, "magnetic_order": "none"}, "notes_on_the_results": {"notes": ["Within 1.5 eV of the Fermi level the density of states, per eV and atom and averaged over about 0.1 eV, is highest (1.71) at −0.85 eV. It stays above half of that from −2.48 to −0.12 eV, which reaches beyond those 1.5 eV. Within 1.5 eV of the Fermi level it is lowest (0.49) at +0.40 eV."]}, "run_times": {"this_property": ["Our DFT code, r²SCAN single point with density of states (4 atoms, 12×12×12 k-mesh, 23×23×23 k-mesh for the density of states): 29 s on 16 vCPUs (Intel Xeon)."]}}